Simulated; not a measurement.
{"material": "amorphous P₀.₇Ga₀.₃O₂.₂ on GaN", "family": "amorphous insulators on GaN and silicon carbide", "design": {"channel": "GaN", "host": "P", "guest": "Ga", "share": 0.3, "nitrogen": 0}, "what": "one periodic stack of amorphous P₀.₇Ga₀.₃O₂.₂ and GaN(0001), with two interfaces", "formula": "Ga131H18N120O88P25", "method": "Quenched from the melt with the learned potential PET-MAD, and partly relaxed in r²SCAN with the channel's inner planes held. The barriers use this stack's line-up, HSE06 edges for the channel, and dielectric-dependent PBE0 edges for the vibrating glass. The channel is two mirrored halves, whose backs are capped with hydrogen and face each other across a gap.", "check_against_measurements": {"summary": "Barriers for holes were compared with 18 photoemission values from three groups, mostly of simple oxides on GaN. A change of insulator within one group's values was 0.63 eV off, against 1.03 eV for predicting no change, but among the metal oxides alone it was hardly better than predicting no change. Barriers for electrons failed the same check (1.6 eV off, no better than no change), and oxynitrides, the interface's own dipole and the other properties are unchecked.", "properties": {"barrier for holes": {"bar": "missed, with an error in a change of 0.63 eV, where 0.5 was allowed and predicting no change gives 1.03", "least_change_taken_as_resolved": "0.65 eV"}}, "failed": {"barrier for electrons": "an error in a change of 1.63 eV, against a bar of 0.50 and 1.60 for predicting no change"}}, "known_limit": "Against 12 measured cases on GaN and SiC, ten of this method's conduction edges were within about 0.8 eV, as often high as low. MgO's was about 3 eV too low, and that of an oxide of Al and Ti 1.5 eV too high. So a change in the barrier for electrons between insulators was no better than predicting none.", "caveats": ["By our own rule, a cell is partly crystallised if its cations' strongest Bragg peak is over half a perfect crystal's. Glassy ones have 0.15 to 0.4 of it, and some lie between.", "The hybrid's gaps of these glasses can miss those of real films by about 2 eV either way. Silica's is 9.9 eV against a measured 8.9 (Afanas'ev and Stesmans, 2000), and MgO's barriers on GaN are 2.3 eV for holes and 0.1 for electrons, against a measured 1.2 and 2.8 (Supardan and colleagues, 2019)."], "quench_ps": 13.8, "partly_crystallised": false, "strongest_bragg_peak_of_the_cations": 0.176, "barriers_ev": {"electrons": 2.733, "holes": 2.576}, "r2scan_gap_at_one_k_point_ev": 2.101, "largest_force_left_ev_angstrom": 0.125, "structure_from_learned_potential": {"lattice_angstrom": [[9.567, 5.524, 0.0], [-9.567, 5.524, 0.0], [0.0, 0.0, 47.248]], "sites_fractional": [["Ga", 0.9954, 0.4975, 0.598], ["Ga", 0.1659, 0.8318, 0.591], ["Ga", 0.0013, 0.9994, 0.5925], ["Ga", 0.1653, 0.3336, 0.5944], ["Ga", 0.3356, 0.6666, 0.5928], ["Ga", 0.3358, 0.1658, 0.5922], ["Ga", 0.4928, 0.4917, 0.592], ["Ga", 0.665, 0.8272, 0.5916], ["Ga", 0.4949, 0.9914, 0.5947], ["Ga", 0.6708, 0.3358, 0.5953], ["Ga", 0.8322, 0.6675, 0.5916], ["Ga", 0.8332, 0.1673, 0.5945], ["N", 0.1657, 0.6632, 0.5803], ["N", 0.3332, 0.9985, 0.5798], ["N", 0.1672, 0.1679, 0.5808], ["N", 0.3282, 0.4969, 0.5798], ["N", 0.5028, 0.8323, 0.579], ["N", 0.501, 0.3298, 0.5782], ["N", 0.6614, 0.6588, 0.5792], ["N", 0.8329, 0.9973, 0.5802], ["N", 0.6627, 0.1619, 0.5824], ["N", 0.8359, 0.503, 0.5807], ["N", 0.9995, 0.8341, 0.579], ["N", 0.9995, 0.3346, 0.5811], ["Ga", 0.166, 0.6649, 0.5392], ["Ga", 0.334, 0.0002, 0.5386], ["Ga", 0.1672, 0.1677, 0.539], ["Ga", 0.3323, 0.4995, 0.5387], ["Ga", 0.5002, 0.8335, 0.5384], ["Ga", 0.5007, 0.333, 0.5383], ["Ga", 0.6656, 0.6651, 0.5382], ["Ga", 0.8333, 0.0, 0.5388], ["Ga", 0.6657, 0.166, 0.5399], ["Ga", 0.8342, 0.4998, 0.5394], ["Ga", 1.0, 0.8336, 0.5381], ["Ga", 0.0002, 0.3345, 0.5397], ["N", 0.0, 0.5, 0.5253], ["N", 0.1667, 0.8333, 0.5253], ["N", 0.0, 0.0, 0.5253], ["N", 0.1667, 0.3333, 0.5253], ["N", 0.3333, 0.6667, 0.5253], ["N", 0.3333, 0.1667, 0.5253], ["N", 0.5, 0.5, 0.5253], ["N", 0.6667, 0.8333, 0.5253], ["N", 0.5, 0.0, 0.5253], ["N", 0.6667, 0.3333, 0.5253], ["N", 0.8333, 0.6667, 0.5253], ["N", 0.8333, 0.1667, 0.5253], ["Ga", 0.0, 0.5, 0.4839], ["Ga", 0.1667, 0.8333, 0.4839], ["Ga", 0.0, 0.0, 0.4839], ["Ga", 0.1667, 0.3333, 0.4839], ["Ga", 0.3333, 0.6667, 0.4839], ["Ga", 0.3333, 0.1667, 0.4839], ["Ga", 0.5, 0.5, 0.4839], ["Ga", 0.6667, 0.8333, 0.4839], ["Ga", 0.5, 0.0, 0.4839], ["Ga", 0.6667, 0.3333, 0.4839], ["Ga", 0.8333, 0.6667, 0.4839], ["Ga", 0.8333, 0.1667, 0.4839], ["N", 0.1667, 0.6667, 0.4704], ["N", 0.3333, 1.0, 0.4704], ["N", 0.1667, 0.1667, 0.4704], ["N", 0.3333, 0.5, 0.4704], ["N", 0.5, 0.8333, 0.4704], ["N", 0.5, 0.3333, 0.4704], ["N", 0.6667, 0.6667, 0.4704], ["N", 0.8333, 1.0, 0.4704], ["N", 0.6667, 0.1667, 0.4704], ["N", 0.8333, 0.5, 0.4704], ["N", 0.0, 0.8333, 0.4704], ["N", 1.0, 0.3333, 0.4704], ["Ga", 0.1667, 0.6667, 0.4289], ["Ga", 0.3333, 1.0, 0.4289], ["Ga", 0.1667, 0.1667, 0.4289], ["Ga", 0.3333, 0.5, 0.4289], ["Ga", 0.5, 0.8333, 0.4289], ["Ga", 0.5, 0.3333, 0.4289], ["Ga", 0.6667, 0.6667, 0.4289], ["Ga", 0.8333, 1.0, 0.4289], ["Ga", 0.6667, 0.1667, 0.4289], ["Ga", 0.8333, 0.5, 0.4289], ["Ga", 0.0, 0.8333, 0.4289], ["Ga", 1.0, 0.3333, 0.4289], ["N", 0.0, 0.5, 0.4154], ["N", 0.1667, 0.8333, 0.4154], ["N", 0.0, 0.0, 0.4154], ["N", 0.1667, 0.3333, 0.4154], ["N", 0.3333, 0.6667, 0.4154], ["N", 0.3333, 0.1667, 0.4154], ["N", 0.5, 0.5, 0.4154], ["N", 0.6667, 0.8333, 0.4154], ["N", 0.5, 0.0, 0.4154], ["N", 0.6667, 0.3333, 0.4154], ["N", 0.8333, 0.6667, 0.4154], ["N", 0.8333, 0.1667, 0.4154], ["Ga", 0.0, 0.5, 0.374], ["Ga", 0.1667, 0.8333, 0.374], ["Ga", 0.0, 0.0, 0.374], ["Ga", 0.1667, 0.3333, 0.374], ["Ga", 0.3333, 0.6667, 0.374], ["Ga", 0.3333, 0.1667, 0.374], ["Ga", 0.5, 0.5, 0.374], ["Ga", 0.6667, 0.8333, 0.374], ["Ga", 0.5, 0.0, 0.374], ["Ga", 0.6667, 0.3333, 0.374], ["Ga", 0.8333, 0.6667, 0.374], ["Ga", 0.8333, 0.1667, 0.374], ["N", 0.1667, 0.6667, 0.3604], ["N", 0.3333, 1.0, 0.3604], ["N", 0.1667, 0.1667, 0.3604], ["N", 0.3333, 0.5, 0.3604], ["N", 0.5, 0.8333, 0.3604], ["N", 0.5, 0.3333, 0.3604], ["N", 0.6667, 0.6667, 0.3604], ["N", 0.8333, 1.0, 0.3604], ["N", 0.6667, 0.1667, 0.3604], ["N", 0.8333, 0.5, 0.3604], ["N", 0.0, 0.8333, 0.3604], ["N", 1.0, 0.3333, 0.3604], ["H", 0.3333, 1.0, 0.3388], ["H", 0.1667, 0.1667, 0.3388], ["H", 0.3333, 0.5, 0.3388], ["H", 0.5, 0.8333, 0.3388], ["H", 0.6667, 0.6667, 0.3388], ["H", 0.6667, 0.1667, 0.3388], ["H", 0.8333, 0.5, 0.3388], ["H", 0.0, 0.8333, 0.3388], ["H", 1.0, 0.3333, 0.3388], ["Ga", 0.9985, 0.4991, 0.9997], ["Ga", 0.1633, 0.8308, 0.9995], ["Ga", 0.0041, 0.0054, 0.9987], ["Ga", 0.1703, 0.3359, 0.0008], ["Ga", 0.3333, 0.6669, 0.0029], ["Ga", 0.3346, 0.1668, 0.9993], ["Ga", 0.5006, 0.4983, 0.0003], ["Ga", 0.6606, 0.8311, 0.9991], ["Ga", 0.4988, 0.997, 0.0004], ["Ga", 0.6685, 0.3335, 0.0038], ["Ga", 0.8398, 0.6764, 0.9988], ["Ga", 0.836, 0.1635, 0.9978], ["N", 0.1637, 0.6637, 0.0135], ["N", 0.3315, 0.9986, 0.0124], ["N", 0.1708, 0.1703, 0.0135], ["N", 0.3359, 0.5003, 0.0139], ["N", 0.4998, 0.8333, 0.0156], ["N", 0.4987, 0.3324, 0.0153], ["N", 0.6672, 0.6668, 0.0119], ["N", 0.8295, 0.9948, 0.0126], ["N", 0.666, 0.1632, 0.0139], ["N", 0.8368, 0.5063, 0.0133], ["N", 0.0012, 0.8357, 0.0151], ["N", 0.9998, 0.3325, 0.0129], ["Ga", 0.1657, 0.6665, 0.0549], ["Ga", 0.3328, 0.9998, 0.0543], ["Ga", 0.1672, 0.1664, 0.0546], ["Ga", 0.3338, 0.4996, 0.0552], ["Ga", 0.5009, 0.8339, 0.0557], ["Ga", 0.499, 0.3329, 0.0556], ["Ga", 0.6674, 0.6671, 0.0541], ["Ga", 0.833, 0.9991, 0.0541], ["Ga", 0.6666, 0.1652, 0.0549], ["Ga", 0.8348, 0.5024, 0.0548], ["Ga", 0.0002, 0.8337, 0.0551], ["Ga", 0.9994, 0.3328, 0.0544], ["N", 0.0, 0.5, 0.0685], ["N", 0.1667, 0.8333, 0.0685], ["N", 0.0, 0.0, 0.0685], ["N", 0.1667, 0.3333, 0.0685], ["N", 0.3333, 0.6667, 0.0685], ["N", 0.3333, 0.1667, 0.0685], ["N", 0.5, 0.5, 0.0685], ["N", 0.6667, 0.8333, 0.0685], ["N", 0.5, 0.0, 0.0685], ["N", 0.6667, 0.3333, 0.0685], ["N", 0.8333, 0.6667, 0.0685], ["N", 0.8333, 0.1667, 0.0685], ["Ga", 0.0, 0.5, 0.1099], ["Ga", 0.1667, 0.8333, 0.1099], ["Ga", 0.0, 0.0, 0.1099], ["Ga", 0.1667, 0.3333, 0.1099], ["Ga", 0.3333, 0.6667, 0.1099], ["Ga", 0.3333, 0.1667, 0.1099], ["Ga", 0.5, 0.5, 0.1099], ["Ga", 0.6667, 0.8333, 0.1099], ["Ga", 0.5, 0.0, 0.1099], ["Ga", 0.6667, 0.3333, 0.1099], ["Ga", 0.8333, 0.6667, 0.1099], ["Ga", 0.8333, 0.1667, 0.1099], ["N", 0.1667, 0.6667, 0.1235], ["N", 0.3333, 1.0, 0.1235], ["N", 0.1667, 0.1667, 0.1235], ["N", 0.3333, 0.5, 0.1235], ["N", 0.5, 0.8333, 0.1235], ["N", 0.5, 0.3333, 0.1235], ["N", 0.6667, 0.6667, 0.1235], ["N", 0.8333, 1.0, 0.1235], ["N", 0.6667, 0.1667, 0.1235], ["N", 0.8333, 0.5, 0.1235], ["N", 0.0, 0.8333, 0.1235], ["N", 1.0, 0.3333, 0.1235], ["Ga", 0.1667, 0.6667, 0.1649], ["Ga", 0.3333, 1.0, 0.1649], ["Ga", 0.1667, 0.1667, 0.1649], ["Ga", 0.3333, 0.5, 0.1649], ["Ga", 0.5, 0.8333, 0.1649], ["Ga", 0.5, 0.3333, 0.1649], ["Ga", 0.6667, 0.6667, 0.1649], ["Ga", 0.8333, 1.0, 0.1649], ["Ga", 0.6667, 0.1667, 0.1649], ["Ga", 0.8333, 0.5, 0.1649], ["Ga", 0.0, 0.8333, 0.1649], ["Ga", 1.0, 0.3333, 0.1649], ["N", 0.0, 0.5, 0.1785], ["N", 0.1667, 0.8333, 0.1785], ["N", 0.0, 0.0, 0.1785], ["N", 0.1667, 0.3333, 0.1785], ["N", 0.3333, 0.6667, 0.1785], ["N", 0.3333, 0.1667, 0.1785], ["N", 0.5, 0.5, 0.1785], ["N", 0.6667, 0.8333, 0.1785], ["N", 0.5, 0.0, 0.1785], ["N", 0.6667, 0.3333, 0.1785], ["N", 0.8333, 0.6667, 0.1785], ["N", 0.8333, 0.1667, 0.1785], ["Ga", 0.0, 0.5, 0.2199], ["Ga", 0.1667, 0.8333, 0.2199], ["Ga", 0.0, 0.0, 0.2199], ["Ga", 0.1667, 0.3333, 0.2199], ["Ga", 0.3333, 0.6667, 0.2199], ["Ga", 0.3333, 0.1667, 0.2199], ["Ga", 0.5, 0.5, 0.2199], ["Ga", 0.6667, 0.8333, 0.2199], ["Ga", 0.5, 0.0, 0.2199], ["Ga", 0.6667, 0.3333, 0.2199], ["Ga", 0.8333, 0.6667, 0.2199], ["Ga", 0.8333, 0.1667, 0.2199], ["N", 0.1667, 0.6667, 0.2334], ["N", 0.3333, 1.0, 0.2334], ["N", 0.1667, 0.1667, 0.2334], ["N", 0.3333, 0.5, 0.2334], ["N", 0.5, 0.8333, 0.2334], ["N", 0.5, 0.3333, 0.2334], ["N", 0.6667, 0.6667, 0.2334], ["N", 0.8333, 1.0, 0.2334], ["N", 0.6667, 0.1667, 0.2334], ["N", 0.8333, 0.5, 0.2334], ["N", 0.0, 0.8333, 0.2334], ["N", 1.0, 0.3333, 0.2334], ["H", 0.3333, 1.0, 0.255], ["H", 0.1667, 0.1667, 0.255], ["H", 0.3333, 0.5, 0.255], ["H", 0.5, 0.8333, 0.255], ["H", 0.6667, 0.6667, 0.255], ["H", 0.6667, 0.1667, 0.255], ["H", 0.8333, 0.5, 0.255], ["H", 0.0, 0.8333, 0.255], ["H", 1.0, 0.3333, 0.255], ["O", 0.6695, 0.8404, 0.8879], ["O", 0.9693, 0.4694, 0.9598], ["O", 0.3616, 0.1822, 0.6315], ["O", 0.5506, 0.4128, 0.7692], ["O", 0.9027, 0.8762, 0.8712], ["O", 0.4343, 0.9074, 0.7419], ["P", 0.8063, 0.8338, 0.7656], ["P", 0.1365, 0.7159, 0.6496], ["O", 0.8261, 0.9141, 0.738], ["O", 0.6444, 0.4968, 0.7214], ["O", 0.3988, 0.2061, 0.9609], ["O", 0.6672, 0.175, 0.6596], ["O", 0.1136, 0.849, 0.8378], ["O", 0.4775, 0.1328, 0.7892], ["P", 0.5971, 0.532, 0.7483], ["O", 0.02, 0.1316, 0.6727], ["P", 0.0068, 0.9889, 0.6625], ["P", 0.0517, 0.8043, 0.7003], ["O", 0.1906, 0.3246, 0.7827], ["O", 0.1943, 0.0764, 0.8128], ["O", 0.6735, 0.7922, 0.6301], ["O", 0.935, 0.5964, 0.7999], ["O", 0.6757, 0.0855, 0.7639], ["Ga", 0.5981, 0.8295, 0.8133], ["P", 0.8825, 0.3325, 0.9443], ["O", 0.1844, 0.8389, 0.7158], ["O", 0.7937, 0.0109, 0.8485], ["P", 0.3226, 0.6447, 0.8322], ["Ga", 0.6632, 0.4701, 0.6839], ["O", 0.4798, 0.5698, 0.7451], ["O", 0.5568, 0.037, 0.8812], ["O", 0.4837, 0.3364, 0.6738], ["O", 0.3701, 0.5491, 0.6957], ["P", 0.7502, 0.7403, 0.6482], ["O", 0.4326, 0.4368, 0.6292], ["O", 0.9843, 0.291, 0.9286], ["P", 0.4697, 0.3297, 0.6416], ["O", 0.96, 0.121, 0.9665], ["O", 0.6188, 0.3766, 0.6302], ["Ga", 0.1082, 0.3716, 0.8111], ["O", 0.35, 0.6822, 0.9645], ["O", 0.8671, 0.2568, 0.8627], ["O", 0.6623, 0.3708, 0.966], ["O", 0.9442, 0.8706, 0.7794], ["O", 0.6828, 0.3626, 0.8772], ["O", 0.1935, 0.86, 0.7763], ["O", 0.8433, 0.703, 0.6306], ["O", 0.8527, 0.8754, 0.6674], ["Ga", 0.0565, 0.0168, 0.8944], ["O", 0.8791, 0.7496, 0.9612], ["O", 0.5014, 0.4685, 0.9607], ["O", 0.1217, 0.7824, 0.9608], ["O", 0.8044, 0.4343, 0.6748], ["P", 0.3408, 0.5363, 0.7258], ["O", 0.9179, 0.7483, 0.7146], ["Ga", 0.6098, 0.2796, 0.7664], ["O", 0.2863, 0.6189, 0.7414], ["P", 0.525, 0.3472, 0.953], ["P", 0.0663, 0.222, 0.945], ["O", 0.1675, 0.131, 0.7515], ["O", 0.0733, 0.5762, 0.6351], ["O", 0.4431, 0.7945, 0.9203], ["P", 0.0321, 0.8464, 0.9507], ["O", 0.7985, 0.4058, 0.7641], ["O", 0.6311, 0.2001, 0.8299], ["O", 0.1269, 0.3202, 0.6348], ["P", 0.4279, 0.8067, 0.6503], ["O", 0.2396, 0.3679, 0.7317], ["O", 0.6142, 0.8252, 0.9606], ["O", 0.7245, 0.669, 0.7613], ["O", 0.5571, 0.345, 0.9204], ["O", 0.0345, 0.7061, 0.674], ["O", 0.2041, 0.0631, 0.8673], ["O", 0.0967, 0.9876, 0.9669], ["O", 0.6706, 0.0426, 0.7146], ["O", 0.7842, 0.2112, 0.9626], ["O", 0.2299, 0.6883, 0.8163], ["O", 0.0016, 0.2015, 0.8269], ["O", 0.9888, 0.4053, 0.7913], ["P", 0.9918, 0.2274, 0.6502], ["O", 0.8387, 0.3521, 0.6251], ["P", 0.1428, 0.2565, 0.754], ["O", 0.5276, 0.8332, 0.6727], ["O", 0.0951, 0.9552, 0.6831], ["Ga", 0.2372, 0.763, 0.7461], ["Ga", 0.512, 0.8613, 0.886], ["O", 0.8768, 0.1233, 0.6309], ["P", 0.2157, 0.0065, 0.8391], ["O", 0.4365, 0.6633, 0.8107], ["Ga", 0.106, 0.7434, 0.8078], ["P", 0.57, 0.0441, 0.7377], ["P", 0.925, 0.1621, 0.8552], ["Ga", 0.139, 0.994, 0.7772], ["O", 0.7958, 0.3433, 0.9192], ["O", 0.382, 0.6787, 0.6303], ["O", 0.9917, 0.2133, 0.7461], ["P", 0.4734, 0.8149, 0.9517], ["O", 0.274, 0.7593, 0.6656], ["O", 0.7155, 0.8709, 0.7837], ["O", 0.041, 0.8757, 0.9189], ["O", 0.0479, 0.0028, 0.6321], ["O", 0.4509, 0.9321, 0.6314], ["O", 0.1551, 0.8327, 0.6301], ["O", 0.3703, 0.0282, 0.8361], ["Ga", 0.8097, 0.0734, 0.7408], ["P", 0.9443, 0.5011, 0.7767], ["O", 0.6674, 0.6284, 0.6695], ["O", 0.6883, 0.7685, 0.8383], ["P", 0.7928, 0.3112, 0.6569], ["O", 0.0485, 0.5947, 0.7542], ["O", 0.9374, 0.3063, 0.6686], ["P", 0.7661, 0.8645, 0.8632], ["O", 0.5233, 0.9492, 0.8138], ["O", 0.2305, 0.4863, 0.8379], ["O", 0.7917, 0.5734, 0.9114], ["O", 0.186, 0.343, 0.9611], ["O", 0.4761, 0.9497, 0.9621], ["Ga", 0.6797, 0.2011, 0.8676], ["O", 0.5484, 0.172, 0.7339], ["P", 0.7144, 0.4238, 0.9069], ["O", 0.3881, 0.7291, 0.859], ["O", 0.0068, 0.1472, 0.8785], ["O", 0.1184, 0.1594, 0.9235], ["P", 0.5056, 0.0771, 0.8166]]}, "structure_after_r2scan": {"lattice_angstrom": [[9.567, 5.524, 0.0], [-9.567, 5.524, 0.0], [0.0, 0.0, 47.248]], "sites_fractional": [["Ga", 0.9973, 0.4994, 0.5982], ["Ga", 0.1676, 0.833, 0.5912], ["Ga", 0.0034, 0.0008, 0.5922], ["Ga", 0.1664, 0.3348, 0.5942], ["Ga", 0.3379, 0.6681, 0.5929], ["Ga", 0.3375, 0.167, 0.5925], ["Ga", 0.494, 0.4927, 0.592], ["Ga", 0.6672, 0.8287, 0.5919], ["Ga", 0.4969, 0.9928, 0.5946], ["Ga", 0.6738, 0.3375, 0.5955], ["Ga", 0.8336, 0.6686, 0.5916], ["Ga", 0.835, 0.1677, 0.5943], ["N", 0.1676, 0.6645, 0.5805], ["N", 0.3349, 0.9998, 0.5799], ["N", 0.1692, 0.1695, 0.5808], ["N", 0.3296, 0.4982, 0.5798], ["N", 0.505, 0.8336, 0.579], ["N", 0.5026, 0.331, 0.5784], ["N", 0.6626, 0.66, 0.5795], ["N", 0.8348, 0.9983, 0.5801], ["N", 0.6647, 0.1634, 0.5824], ["N", 0.8379, 0.5046, 0.5807], ["N", 0.0012, 0.8351, 0.579], ["N", 0.0006, 0.3359, 0.5811], ["Ga", 0.1661, 0.6651, 0.5393], ["Ga", 0.3342, 0.0005, 0.5387], ["Ga", 0.1676, 0.168, 0.5389], ["Ga", 0.3324, 0.4997, 0.5387], ["Ga", 0.5005, 0.8337, 0.5384], ["Ga", 0.5008, 0.3331, 0.5383], ["Ga", 0.6658, 0.6653, 0.5383], ["Ga", 0.8334, 0.0, 0.5387], ["Ga", 0.6658, 0.1663, 0.5399], ["Ga", 0.8344, 0.5001, 0.5394], ["Ga", 0.0001, 0.8336, 0.5381], ["Ga", 0.0003, 0.3348, 0.5396], ["N", 0.0, 0.5, 0.5253], ["N", 0.1667, 0.8333, 0.5253], ["N", 0.0, 0.0, 0.5253], ["N", 0.1667, 0.3333, 0.5253], ["N", 0.3333, 0.6667, 0.5253], ["N", 0.3333, 0.1667, 0.5253], ["N", 0.5, 0.5, 0.5253], ["N", 0.6667, 0.8333, 0.5253], ["N", 0.5, 0.0, 0.5253], ["N", 0.6667, 0.3333, 0.5253], ["N", 0.8333, 0.6667, 0.5253], ["N", 0.8333, 0.1667, 0.5253], ["Ga", 0.0, 0.5, 0.4839], ["Ga", 0.1667, 0.8333, 0.4839], ["Ga", 0.0, 0.0, 0.4839], ["Ga", 0.1667, 0.3333, 0.4839], ["Ga", 0.3333, 0.6667, 0.4839], ["Ga", 0.3333, 0.1667, 0.4839], ["Ga", 0.5, 0.5, 0.4839], ["Ga", 0.6667, 0.8333, 0.4839], ["Ga", 0.5, 0.0, 0.4839], ["Ga", 0.6667, 0.3333, 0.4839], ["Ga", 0.8333, 0.6667, 0.4839], ["Ga", 0.8333, 0.1667, 0.4839], ["N", 0.1667, 0.6667, 0.4704], ["N", 0.3333, 1.0, 0.4704], ["N", 0.1667, 0.1667, 0.4704], ["N", 0.3333, 0.5, 0.4704], ["N", 0.5, 0.8333, 0.4704], ["N", 0.5, 0.3333, 0.4704], ["N", 0.6667, 0.6667, 0.4704], ["N", 0.8333, 1.0, 0.4704], ["N", 0.6667, 0.1667, 0.4704], ["N", 0.8333, 0.5, 0.4704], ["N", 0.0, 0.8333, 0.4704], ["N", 1.0, 0.3333, 0.4704], ["Ga", 0.1667, 0.6667, 0.4289], ["Ga", 0.3333, 1.0, 0.4289], ["Ga", 0.1667, 0.1667, 0.4289], ["Ga", 0.3333, 0.5, 0.4289], ["Ga", 0.5, 0.8333, 0.4289], ["Ga", 0.5, 0.3333, 0.4289], ["Ga", 0.6667, 0.6667, 0.4289], ["Ga", 0.8333, 1.0, 0.4289], ["Ga", 0.6667, 0.1667, 0.4289], ["Ga", 0.8333, 0.5, 0.4289], ["Ga", 0.0, 0.8333, 0.4289], ["Ga", 1.0, 0.3333, 0.4289], ["N", 0.0, 0.5, 0.4154], ["N", 0.1667, 0.8333, 0.4154], ["N", 0.0, 0.0, 0.4154], ["N", 0.1667, 0.3333, 0.4154], ["N", 0.3333, 0.6667, 0.4154], ["N", 0.3333, 0.1667, 0.4154], ["N", 0.5, 0.5, 0.4154], ["N", 0.6667, 0.8333, 0.4154], ["N", 0.5, 0.0, 0.4154], ["N", 0.6667, 0.3333, 0.4154], ["N", 0.8333, 0.6667, 0.4154], ["N", 0.8333, 0.1667, 0.4154], ["Ga", 0.0, 0.5, 0.374], ["Ga", 0.1667, 0.8333, 0.374], ["Ga", 0.0, 0.0, 0.374], ["Ga", 0.1667, 0.3333, 0.374], ["Ga", 0.3333, 0.6667, 0.374], ["Ga", 0.3333, 0.1667, 0.374], ["Ga", 0.5, 0.5, 0.374], ["Ga", 0.6667, 0.8333, 0.374], ["Ga", 0.5, 0.0, 0.374], ["Ga", 0.6667, 0.3333, 0.374], ["Ga", 0.8333, 0.6667, 0.374], ["Ga", 0.8333, 0.1667, 0.374], ["N", 0.1667, 0.6667, 0.3604], ["N", 0.3333, 1.0, 0.3604], ["N", 0.1667, 0.1667, 0.3604], ["N", 0.3333, 0.5, 0.3604], ["N", 0.5, 0.8333, 0.3604], ["N", 0.5, 0.3333, 0.3604], ["N", 0.6667, 0.6667, 0.3604], ["N", 0.8333, 1.0, 0.3604], ["N", 0.6667, 0.1667, 0.3604], ["N", 0.8333, 0.5, 0.3604], ["N", 0.0, 0.8333, 0.3604], ["N", 1.0, 0.3333, 0.3604], ["H", 0.3333, 1.0, 0.3388], ["H", 0.1667, 0.1667, 0.3388], ["H", 0.3333, 0.5, 0.3388], ["H", 0.5, 0.8333, 0.3388], ["H", 0.6667, 0.6667, 0.3388], ["H", 0.6667, 0.1667, 0.3388], ["H", 0.8333, 0.5, 0.3388], ["H", 0.0, 0.8333, 0.3388], ["H", 1.0, 0.3333, 0.3388], ["Ga", 0.999, 0.5006, 0.0002], ["Ga", 0.1653, 0.8323, 0.9999], ["Ga", 0.004, 0.005, 0.9996], ["Ga", 0.17, 0.3366, 0.0008], ["Ga", 0.3341, 0.6678, 0.0028], ["Ga", 0.3346, 0.1679, 0.9995], ["Ga", 0.5008, 0.4994, 0.0006], ["Ga", 0.6621, 0.8323, 0.9995], ["Ga", 0.4997, 0.9976, 0.0004], ["Ga", 0.6686, 0.3343, 0.0036], ["Ga", 0.8413, 0.6774, 0.9984], ["Ga", 0.8375, 0.1658, 0.9975], ["N", 0.1649, 0.6652, 0.0136], ["N", 0.3329, 0.0003, 0.0125], ["N", 0.1708, 0.1713, 0.0136], ["N", 0.3359, 0.5011, 0.0139], ["N", 0.5005, 0.8341, 0.0157], ["N", 0.4988, 0.3333, 0.0154], ["N", 0.6689, 0.6677, 0.0119], ["N", 0.8307, 0.9965, 0.0128], ["N", 0.6664, 0.1641, 0.0138], ["N", 0.8368, 0.507, 0.0134], ["N", 0.0025, 0.8361, 0.0152], ["N", 0.0005, 0.3342, 0.013], ["Ga", 0.1659, 0.6667, 0.055], ["Ga", 0.3332, 0.0002, 0.0544], ["Ga", 0.1674, 0.1669, 0.0547], ["Ga", 0.3337, 0.4997, 0.0552], ["Ga", 0.5009, 0.8341, 0.0558], ["Ga", 0.499, 0.333, 0.0556], ["Ga", 0.6678, 0.6673, 0.0541], ["Ga", 0.8328, 0.9995, 0.0543], ["Ga", 0.6665, 0.1653, 0.0548], ["Ga", 0.8346, 0.5025, 0.0548], ["Ga", 0.0001, 0.8335, 0.0552], ["Ga", 0.9994, 0.3329, 0.0545], ["N", 0.0, 0.5, 0.0685], ["N", 0.1667, 0.8333, 0.0685], ["N", 0.0, 0.0, 0.0685], ["N", 0.1667, 0.3333, 0.0685], ["N", 0.3333, 0.6667, 0.0685], ["N", 0.3333, 0.1667, 0.0685], ["N", 0.5, 0.5, 0.0685], ["N", 0.6667, 0.8333, 0.0685], ["N", 0.5, 0.0, 0.0685], ["N", 0.6667, 0.3333, 0.0685], ["N", 0.8333, 0.6667, 0.0685], ["N", 0.8333, 0.1667, 0.0685], ["Ga", 0.0, 0.5, 0.1099], ["Ga", 0.1667, 0.8333, 0.1099], ["Ga", 0.0, 0.0, 0.1099], ["Ga", 0.1667, 0.3333, 0.1099], ["Ga", 0.3333, 0.6667, 0.1099], ["Ga", 0.3333, 0.1667, 0.1099], ["Ga", 0.5, 0.5, 0.1099], ["Ga", 0.6667, 0.8333, 0.1099], ["Ga", 0.5, 0.0, 0.1099], ["Ga", 0.6667, 0.3333, 0.1099], ["Ga", 0.8333, 0.6667, 0.1099], ["Ga", 0.8333, 0.1667, 0.1099], ["N", 0.1667, 0.6667, 0.1235], ["N", 0.3333, 1.0, 0.1235], ["N", 0.1667, 0.1667, 0.1235], ["N", 0.3333, 0.5, 0.1235], ["N", 0.5, 0.8333, 0.1235], ["N", 0.5, 0.3333, 0.1235], ["N", 0.6667, 0.6667, 0.1235], ["N", 0.8333, 1.0, 0.1235], ["N", 0.6667, 0.1667, 0.1235], ["N", 0.8333, 0.5, 0.1235], ["N", 0.0, 0.8333, 0.1235], ["N", 1.0, 0.3333, 0.1235], ["Ga", 0.1667, 0.6667, 0.1649], ["Ga", 0.3333, 1.0, 0.1649], ["Ga", 0.1667, 0.1667, 0.1649], ["Ga", 0.3333, 0.5, 0.1649], ["Ga", 0.5, 0.8333, 0.1649], ["Ga", 0.5, 0.3333, 0.1649], ["Ga", 0.6667, 0.6667, 0.1649], ["Ga", 0.8333, 1.0, 0.1649], ["Ga", 0.6667, 0.1667, 0.1649], ["Ga", 0.8333, 0.5, 0.1649], ["Ga", 0.0, 0.8333, 0.1649], ["Ga", 1.0, 0.3333, 0.1649], ["N", 0.0, 0.5, 0.1785], ["N", 0.1667, 0.8333, 0.1785], ["N", 0.0, 0.0, 0.1785], ["N", 0.1667, 0.3333, 0.1785], ["N", 0.3333, 0.6667, 0.1785], ["N", 0.3333, 0.1667, 0.1785], ["N", 0.5, 0.5, 0.1785], ["N", 0.6667, 0.8333, 0.1785], ["N", 0.5, 0.0, 0.1785], ["N", 0.6667, 0.3333, 0.1785], ["N", 0.8333, 0.6667, 0.1785], ["N", 0.8333, 0.1667, 0.1785], ["Ga", 0.0, 0.5, 0.2199], ["Ga", 0.1667, 0.8333, 0.2199], ["Ga", 0.0, 0.0, 0.2199], ["Ga", 0.1667, 0.3333, 0.2199], ["Ga", 0.3333, 0.6667, 0.2199], ["Ga", 0.3333, 0.1667, 0.2199], ["Ga", 0.5, 0.5, 0.2199], ["Ga", 0.6667, 0.8333, 0.2199], ["Ga", 0.5, 0.0, 0.2199], ["Ga", 0.6667, 0.3333, 0.2199], ["Ga", 0.8333, 0.6667, 0.2199], ["Ga", 0.8333, 0.1667, 0.2199], ["N", 0.1667, 0.6667, 0.2334], ["N", 0.3333, 1.0, 0.2334], ["N", 0.1667, 0.1667, 0.2334], ["N", 0.3333, 0.5, 0.2334], ["N", 0.5, 0.8333, 0.2334], ["N", 0.5, 0.3333, 0.2334], ["N", 0.6667, 0.6667, 0.2334], ["N", 0.8333, 1.0, 0.2334], ["N", 0.6667, 0.1667, 0.2334], ["N", 0.8333, 0.5, 0.2334], ["N", 0.0, 0.8333, 0.2334], ["N", 1.0, 0.3333, 0.2334], ["H", 0.3333, 1.0, 0.255], ["H", 0.1667, 0.1667, 0.255], ["H", 0.3333, 0.5, 0.255], ["H", 0.5, 0.8333, 0.255], ["H", 0.6667, 0.6667, 0.255], ["H", 0.6667, 0.1667, 0.255], ["H", 0.8333, 0.5, 0.255], ["H", 0.0, 0.8333, 0.255], ["H", 1.0, 0.3333, 0.255], ["O", 0.6501, 0.8169, 0.8817], ["O", 0.9722, 0.4808, 0.9602], ["O", 0.3643, 0.1864, 0.6318], ["O", 0.5739, 0.4335, 0.7696], ["O", 0.9071, 0.8931, 0.8745], ["O", 0.4552, 0.9284, 0.7429], ["P", 0.8196, 0.8479, 0.7642], ["P", 0.1423, 0.7216, 0.6499], ["O", 0.8501, 0.9336, 0.7371], ["O", 0.6542, 0.506, 0.7207], ["O", 0.3973, 0.2089, 0.961], ["O", 0.6702, 0.1832, 0.661], ["O", 0.1437, 0.8554, 0.8387], ["O", 0.5106, 0.1597, 0.7909], ["P", 0.6184, 0.5494, 0.7479], ["O", 0.0231, 0.1366, 0.6725], ["P", 0.0146, 0.996, 0.6622], ["P", 0.0732, 0.8238, 0.7006], ["O", 0.1871, 0.3116, 0.7867], ["O", 0.2059, 0.0814, 0.8148], ["O", 0.6832, 0.8013, 0.6306], ["O", 0.9619, 0.6111, 0.7985], ["O", 0.7007, 0.106, 0.7635], ["Ga", 0.6122, 0.8401, 0.8115], ["P", 0.8816, 0.3448, 0.9447], ["O", 0.211, 0.8633, 0.7143], ["O", 0.8006, 0.036, 0.8563], ["P", 0.3308, 0.6575, 0.8326], ["Ga", 0.6674, 0.4742, 0.6834], ["O", 0.5065, 0.5953, 0.746], ["O", 0.5661, 0.0445, 0.8848], ["O", 0.4869, 0.3415, 0.6739], ["O", 0.3774, 0.5625, 0.6985], ["P", 0.7574, 0.7458, 0.6484], ["O", 0.4356, 0.4412, 0.6295], ["O", 0.9804, 0.3002, 0.9288], ["P", 0.4727, 0.3341, 0.6417], ["O", 0.95, 0.125, 0.9661], ["O", 0.6218, 0.381, 0.6303], ["Ga", 0.1088, 0.3845, 0.8107], ["O", 0.3528, 0.6846, 0.9645], ["O", 0.8849, 0.2729, 0.8722], ["O", 0.6597, 0.3788, 0.9662], ["O", 0.9518, 0.8932, 0.7814], ["O", 0.679, 0.3641, 0.8775], ["O", 0.2096, 0.8795, 0.7759], ["O", 0.8477, 0.7057, 0.6307], ["O", 0.8628, 0.8782, 0.668], ["Ga", 0.0702, 0.0298, 0.8937], ["O", 0.887, 0.7509, 0.9608], ["O", 0.495, 0.4704, 0.961], ["O", 0.1349, 0.7993, 0.9608], ["O", 0.8115, 0.4422, 0.675], ["P", 0.3601, 0.5563, 0.729], ["O", 0.9444, 0.7727, 0.7164], ["Ga", 0.6336, 0.301, 0.7664], ["O", 0.3097, 0.6413, 0.745], ["P", 0.5215, 0.3514, 0.9531], ["P", 0.0569, 0.2256, 0.9449], ["O", 0.1869, 0.1442, 0.7523], ["O", 0.0745, 0.5809, 0.6358], ["O", 0.4519, 0.7951, 0.9203], ["P", 0.0388, 0.8556, 0.9505], ["O", 0.8209, 0.4278, 0.7621], ["O", 0.66, 0.2032, 0.8324], ["O", 0.1273, 0.3244, 0.6345], ["P", 0.4338, 0.8109, 0.6503], ["O", 0.2674, 0.3912, 0.7375], ["O", 0.6174, 0.8265, 0.961], ["O", 0.754, 0.6847, 0.7589], ["O", 0.5529, 0.35, 0.9205], ["O", 0.0462, 0.718, 0.675], ["O", 0.2232, 0.0648, 0.869], ["O", 0.0921, 0.9954, 0.9667], ["O", 0.6872, 0.0573, 0.7143], ["O", 0.7838, 0.2258, 0.9635], ["O", 0.2625, 0.7062, 0.8103], ["O", 0.9666, 0.2283, 0.826], ["O", 0.0298, 0.4357, 0.7833], ["P", 0.9928, 0.2309, 0.65], ["O", 0.8402, 0.3553, 0.6254], ["P", 0.159, 0.2671, 0.756], ["O", 0.5335, 0.837, 0.6727], ["O", 0.1099, 0.97, 0.6823], ["Ga", 0.2582, 0.7866, 0.7455], ["Ga", 0.5101, 0.8643, 0.8856], ["O", 0.877, 0.1266, 0.631], ["P", 0.2373, 0.0147, 0.8402], ["O", 0.4603, 0.6692, 0.8177], ["Ga", 0.1321, 0.7585, 0.807], ["P", 0.5916, 0.0633, 0.7379], ["P", 0.9383, 0.1868, 0.8573], ["Ga", 0.1485, 0.0071, 0.7786], ["O", 0.7955, 0.3587, 0.9201], ["O", 0.3879, 0.683, 0.6303], ["O", 0.0138, 0.2279, 0.7447], ["P", 0.4775, 0.8166, 0.9518], ["O", 0.2805, 0.7629, 0.6655], ["O", 0.7049, 0.8634, 0.7786], ["O", 0.0528, 0.8871, 0.9189], ["O", 0.0521, 0.0089, 0.6317], ["O", 0.4579, 0.9368, 0.6316], ["O", 0.1615, 0.8381, 0.6303], ["O", 0.3963, 0.0496, 0.8367], ["Ga", 0.8306, 0.0906, 0.7396], ["P", 0.9696, 0.5259, 0.7729], ["O", 0.6731, 0.6344, 0.6696], ["O", 0.7404, 0.8182, 0.8329], ["P", 0.7971, 0.3174, 0.6573], ["O", 0.0645, 0.6259, 0.75], ["O", 0.9402, 0.31, 0.6689], ["P", 0.7765, 0.8825, 0.8626], ["O", 0.5379, 0.9592, 0.813], ["O", 0.226, 0.5011, 0.8379], ["O", 0.7804, 0.5817, 0.9102], ["O", 0.1803, 0.3418, 0.9611], ["O", 0.4802, 0.9514, 0.962], ["Ga", 0.6927, 0.2076, 0.8711], ["O", 0.5699, 0.1911, 0.7343], ["P", 0.7091, 0.4317, 0.9066], ["O", 0.3695, 0.7431, 0.8598], ["O", 0.0534, 0.1744, 0.8707], ["O", 0.1026, 0.1621, 0.9223], ["P", 0.5315, 0.0931, 0.8175]]}, "definitions": "The barrier for holes is the channel's valence edge less the insulator's, and that for electrons is the insulator's conduction edge less the channel's. By our own rule, the glass's valence edge passes over one filled level for every 20 anions, which in oxides usually puts it 0.2 to 0.7 eV under the highest, and with nitrogen can put it further. Its conduction edge passes over up to as many empty levels that are spread over fewer than ten atoms.", "run_times": ["r²SCAN and HSE06 on the channel's crystal (4 atoms): 11 s on 16 vCPUs (Intel Xeon).", "melt, quench and vibrations of the glass with PET-MAD, 6 runs (115 atoms): 1,329 to 2,860 s each on 4 vCPUs (AMD EPYC, Intel Xeon).", "r²SCAN relaxation of the glass in the DFT code, 6 runs (115 atoms): 290 to 589 s each on 16 vCPUs (Intel Xeon).", "levels of the glass in the DFT code, once with HSE06 and twice with dielectric-dependent PBE0, 6 runs (115 atoms): 398 to 894 s each on 16 vCPUs (Intel Xeon).", "melt and quench of the insulator on the channel with PET-MAD, 10 runs (292 atoms): 1,514 to 2,509 s each on 16 vCPUs (AMD EPYC).", "r²SCAN relaxation of the stack in the DFT code, 10 runs (382 atoms): 618 to 1,331 s each on 16 vCPUs (Intel Xeon)."]}